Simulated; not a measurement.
{"formula": "ZnSnSbAs", "space_group": "Cc", "property": "point defect", "of": {"defect": "Sb on As's site"}, "method": {"name": "r²SCAN+rVV10 supercell at one k-point, searched from several starting structures in PBEsol, corrected for its size, and set against HSE06's band edges", "program": "VASP 6.6.1, with our DFT code for the band edges and the permittivity, and pydefect 0.10.1 for the correction"}, "notes": ["The remaining notes are on the crystal's structure and ground state.", "The ground state's two gaps alone don't show whether spin–orbit coupling has inverted the bands.", "With spin–orbit coupling a gap in r²SCAN+rVV10 is usually too narrow, unless the bands are inverted, so it needn't be nearer the real one than the gap without."], "caution": "Some of these results are doubtful; see the notes after them.", "structure": {"cell": {"a": 8.575, "b": 8.574, "c": 7.418, "beta": 125.18}, "sites": [["Zn", "4a", 0, 0.1393, 0], ["Sn", "4a", 0.025, 0.3851, 0.5], ["Sb", "4a", 0.1249, 0.1114, 0.7507], ["As", "4a", 0.1498, 0.3632, 0.2494]], "relaxed_in": "r²SCAN+rVV10", "starting_structure": "a calculated one from the Open Quantum Materials Database"}, "values": {"host_band_gap_eV": 0.51, "stable_charges": [0], "transition_levels": [], "formation_energy_with_fermi_level_at_valence_band_top_eV": {"+1": 0.67, "0": 0.12}, "formation_energy_with_fermi_level_in_mid_gap_eV": 0.12, "growth_for_these_energies": {"favours_the_defect": "most", "chemical_potentials_from_elements_at_0_K_eV": {"Sb": 0.0, "As": -0.33}, "in_equilibrium_with": ["the phases into which the crystal would decompose, in its place", "solid ZnSnAs₂ from the Materials Project", "solid ZnSnSb₂ from the Materials Project"]}}, "ground_state": {"method": "r²SCAN+rVV10", "program": "our DFT code", "energy_above_hull_meV_per_atom": 12, "magnetic_order": "none"}, "notes_on_the_results": {"notes": ["Charges from +2 to −2 were calculated, in a supercell of 48 atoms whose images lie 11.3 Å apart. There, at one mean-value k-point, away from Γ, VASP relaxed 15 defect structures with PBEsol, and then, with r²SCAN+rVV10, the best at each charge that the defect held. A relaxation stops, often at its first step in the second functional, once it is predicted to gain under 4 meV more in the first or 8 meV in the second, and that gain is counted. One that runs out of steps may have up to 50 meV left. The size correction (after Kumagai and Oba) uses a static permittivity of 14.4 to 17.0 by axis, from our DFT code's perturbation theory with r²SCAN. That functional gives this crystal a direct gap of only 0.19 eV, so the permittivity is a rough one, from a coarse k-mesh that avoids the points of high symmetry.", "Aligned by the mean electrostatic potential, HSE06's valence-band top lies 0.14 eV below r²SCAN+rVV10's, and its conduction-band bottom 0.20 eV above r²SCAN+rVV10's, whose gap is 0.17 eV with the supercell's settings. These values leave out spin–orbit coupling, which narrows the ground state's gap by 0.11 eV. Unless it is said below, a deep level stays put while those edges move, so its depth changes by that edge's shift.", "The defect is neutral at every Fermi level, with no level in the gap.", "At a charge of 0, it has 2 Zn at 2.59 Å and 2 Sn at 2.78 Å, where As had 2 Zn at 2.46 Å and 2 Sn at 2.63 Å.", "These energies put the crystal 12 meV per atom above its competing phases of other formulas, which is within the functional's error, so it is taken as level with them, which narrows the chemical potentials' range or fixes them.", "With the Fermi level at the valence-band top, the formation energy is 1.41 eV at a charge of +2. By these runs that charge is never stable, and in a larger cell the defect may not keep it.", "At a charge of +1, where it isn't stable, the last carriers may be the band's own, which only so small a cell holds near the defect. An electron that might trap itself beside it wasn't sought. Only the nearest neighbours are listed, so longer bonds may be left out.", "The remaining notes are on the crystal's structure and ground state.", "In r²SCAN+rVV10, a gap as narrow as this crystal's is often half the real one, or less."], "on_the_method": {"known_error": "This sort of defect wasn't checked systematically, but donors' levels deeper than 0.1 eV were 0.4 eV from measured ones on average, and anion vacancies' 0.6 eV; formation energies were 0.5 eV off for Schottky and Frenkel pairs, nearly all in halides, and a like calculation of neutral oxygen vacancies was 0.8 eV off."}}, "run_times": {"this_property": ["Our DFT code, r²SCAN single point, 2 runs (8 atoms): 11 s (45 k-points) and 29 s (180 k-points) on 4 vCPUs (AMD EPYC).", "Our DFT code, r²SCAN single point with band energies (8 atoms, 5×5×5 k-mesh, bands at 194 k-points): 17 s on 16 vCPUs (AMD EPYC).", "Our DFT code, r²SCAN single point with band energies, 2 runs (8 atoms, 5×5×5 k-mesh): 19 s (bands at 5 k-points) and 26 s (bands at 20 k-points) on 4 vCPUs (AMD EPYC).", "Our DFT code, HSE06 single point with band energies, 2 runs (8 atoms, 75 k-points): 2.2 min (bands at 3 k-points) and 3.0 min (bands at 5 k-points) on 16 vCPUs (AMD EPYC).", "Our DFT code, r²SCAN single point with band energies (8 atoms, 75 k-points, bands at 4 k-points): 13 s on 4 vCPUs (AMD EPYC).", "Our DFT code, r²SCAN DFPT permittivity and Born charges with their ground state (8 atoms, 36 k-points): 1.9 min on 16 vCPUs (AMD EPYC).", "Our DFT code, r²SCAN DFPT Γ-point phonons with their ground state (8 atoms, 36 k-points): 28 s on 16 vCPUs (AMD EPYC).", "pydefect, finite-size charge corrections, 14 runs: 2 s each on 4 vCPUs (AMD EPYC), summing to 28 s.", "Its runs, timed or not, include those on the perfect crystal, and any on an element, but not those behind its hull of competing phases."]}}